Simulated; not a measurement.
{"formula": "MnSiON", "space_group": "Pca2_1", "property": "plasma frequency and Fermi velocity", "method": {"name": "r²SCAN", "program": "The DFT code and BoltzTraP2 26.3.1", "known_error": "In our tests on 28 metals, its plasma frequencies missed the measured ones by 13% in the median and were mostly too high, most of all in the magnets Fe and FeSn, at 1.7 and 2.6 times the measured."}, "notes": ["BoltzTraP2 interpolated the bands from 282 irreducible k-points. The sums over the Fermi surface are at 300 K, without spin–orbit coupling. The plasma frequency is Drude's, unscreened. All electrons are taken to have one mean free path λ, which isn't calculated. Correlations that make electrons heavier are left out.", "These are the figures of the magnetic order that is given, and can change much with that order.", "The remaining notes are on the crystal's structure and ground state.", "r²SCAN can give a metal moments that are too large, or that the real one lacks, and can choose the wrong order."], "caution": "Some of these results are doubtful; see the notes after them.", "values": {"plasma_frequency_eV": 0.47, "rms_fermi_velocity_1e5_m_per_s": 1.88, "resistivity_times_mean_free_path_1e-16_ohm_m2": 446, "lowest_plasma_frequency_eV": 0.36, "highest_plasma_frequency_eV": 0.61, "resistivity_times_mean_free_path_along_best_axis_1e-16_ohm_m2": 292, "resistivity_times_mean_free_path_along_worst_axis_1e-16_ohm_m2": 648}, "structure": {"cell": {"a": 6.37, "b": 6.754, "c": 4.165}, "sites": [["Mn", "4a", 0.109, 0.1138, 0], ["Si", "4a", 0.0922, 0.6476, 0.0721], ["O", "4a", 0.0731, 0.4306, 0.876], ["N", "4a", 0.0645, 0.1445, 0.4826]], "relaxed_in": "r²SCAN", "starting_structure": "a calculated one from the Open Quantum Materials Database"}, "ground_state": {"method": "r²SCAN", "program": "dft", "energy_above_hull_meV_per_atom": 548, "magnetic_order": "antiferromagnetic"}, "notes_on_the_results": {"notes": ["The plasma frequency is 0.61 eV along c, 0.39 along a and 0.36 along b, with a root mean square of 0.47. On their own k-mesh, these sums have 0.027 states per eV and atom at the Fermi level.", "The resistivity times λ is 292 × 10⁻¹⁶ Ω m² along c, 567 along a and 648 along b, with a harmonic mean of 446.", "In this method it has few carriers, whose number rests on a slight overlap of the bands, so these figures are only rough.", "The remaining notes are on the crystal's structure and ground state.", "Started from a learned potential's guess instead, DFT relaxes the crystal into another form, with space group Pca2_1 and 13.12 Å³ per atom, which is 50 meV per atom lower, and which the energy above the hull doesn't count.", "The ground state's bands, in r²SCAN, touch or overlap only slightly, and that functional can close a real gap."]}, "run_times": {"this_property": ["r²SCAN single point with band energies, 5 runs (32 atoms, 252 k-points, spin-polarised): from 62 s (bands at 50 k-points) to 3.0 min (bands at 320 k-points) on 16 vCPUs (AMD EPYC), summing to 11 min.", "BoltzTraP2, band interpolation and Boltzmann transport, 3 runs (32 atoms, 16 bands): from 4 s (50 irreducible k-points) to 6 s (282 irreducible k-points) on 4 vCPUs (AMD EPYC), summing to 14 s.", "Together these used 3.0 vCPU-hours."]}}